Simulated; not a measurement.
{"step": "PF2O* → PF2* + O*", "face": "Rh(111)", "about": "Part of a network of reactions for the thermal atomic layer deposition of Rh on itself. The slab was cut from the crystal at rev-vdW-DF2's lattice (a = 3.811 Å), and is 6.6 Å thick, with its lowest 50% of atoms held. In rev-vdW-DF2's tests of this slab with Cl, CO and an adatom, a finer k-mesh than the energies' moved an energy of adsorption by up to 0.01 eV (0.6%), a wider cell (where the site was the same) by 0.04 eV (2.1%), and more held layers by 0.06 eV (3.0%), where the percentages are of those energies' mean size. The clean slab has no moment in rev-vdW-DF2, but r²SCAN+rVV10 has a magnetic state that is 3 meV an atom lower, which isn't used.", "method": "Plane-wave PAW DFT in our DFT code. rev-vdW-DF2 made the structures and vibrations, from starts that learned potentials proposed, and r²SCAN+rVV10, optB88-vdW and RPBE are single points on those structures. optB88-vdW is close kin to rev-vdW-DF2, so their agreement shows little, and RPBE has no dispersion, so it binds large fragments too weakly. A star marks what is adsorbed. Each fragment is alone in its cell on a clean face, where a film that grows is crowded and rough. Energies are electronic, with no zero-point energy unless they say so. The slab is Rh64, with its lowest 32 atoms held, in a cell of 1.01 nm² by 22.5 Å, with a dipole correction. Its k-mesh is 2×2 shifted for structures and 3×3 shifted for energies, which are extrapolated from a Gaussian smearing of 0.2 eV. Each energy had a search for lower electronic states. rev-vdW-DF2's also tested for a magnet, and the other methods have spin only where it found one. Wavenumbers are with the slab held still, so by the reduced mass the stretch of a bond to one of its atoms is too low, by up to about half where that atom is much the lighter. Reactants and products are each at their lowest found, and apart, from runs that aren't among those timed here. Atoms count as bonded within 1.22 times the sum of their covalent radii plus 0.1 Å, and hollows of different stacking aren't told apart.", "search": "The learned potential PET-MAD began 18 scans and 40 guesses with the bonds half made, and refined the lowest, which it also tried at 24 other places. Another learned potential climbed from 32 copies of the lowest tops. DFT tried 3 of the lowest paths, and a lower one may exist. Moves between sites and conformers are taken to be faster than the step. One calculator jumped between all these structures, which is the likely cause of any warning on its trajectory's energy.", "known_errors": ["Against 15 barriers of small molecules on Ru, Rh, Ir and NiAl, derived from measurements (three are those of functionals that match molecular beams, one of them RPBE), the mean absolute error was 0.41 eV (46% of the mean size) in rev-vdW-DF2, 0.50 (55%) in r²SCAN+rVV10, 0.35 (39%) in optB88-vdW and 0.16 (18%) in RPBE. On average rev-vdW-DF2 put the 7 from the gas 0.56 eV (77%) too low, the 5 splittings on the surface 0.29 eV (31%) too low and the 3 recombinations 0.28 eV (22%) too high. In rev-vdW-DF2, 29 differences between them of over 0.2 eV (0.87 on average) were 58% off, and 86% had the right sign. So rev-vdW-DF2 missed our pass mark (0.2 eV and 25%, with differences under 50% off and 85% right in sign). RPBE met it. Trends between faces are barely tested. No measured case had a halogen, a precursor or a large ligand, or was on Mo or a silicide.", "A random 162 steps were searched again on PET-MAD alone, about three times as hard and from another seed. In rev-vdW-DF2 its top was over 0.1 eV lower (about 14% of a typical barrier) in 24, and that much higher in 11. Only 10 of the lower ones were converged saddles that lead to the products, and those were at most 0.5 eV lower.", "As a test of the program alone, VASP made r²SCAN+rVV10 single points on the same structures for 1099 steps of smaller fragments without spin. Its barriers differed from our DFT code's by a mean 0.004 eV (0.6% of their mean size), and by at most 0.03."], "outcome": "The top is a saddle that was converged on DFT's forces, with a negative curvature along its mode. DFT relaxations from its two sides gave the structures before and after it. Those could stop at 0.05 eV/Å, so either may be a shelf and no true minimum.", "top_above_the_reactants_eV": {"rev-vdW-DF2": 1.41, "r²SCAN+rVV10": 1.52, "optB88-vdW": 1.49, "RPBE": 1.6, "range": "0.19 eV, 13% of their mean size (0.11 eV without RPBE)"}, "reaction_energy_eV": {"rev-vdW-DF2": 0.24, "r²SCAN+rVV10": 0.28, "optB88-vdW": 0.3, "RPBE": 0.36, "range": "0.12 eV, 41% of their mean size (0.06 eV without RPBE)", "signs": "agree"}, "rates": {"about": "By transition-state theory, at kT/h over the highest in free energy of the top and the two sides, with no tunnelling, diffusion or count of equivalent paths. Where two fragments meet, a constant is per site, and is to be multiplied by both coverages. The adsorbate's atoms vibrate harmonically on a rigid slab, with imaginary modes and those under 50 cm⁻¹ raised to that, which understates the entropy of what is loosely bound.", "°C": [200, 300, 400], "forward": {"rev-vdW-DF2_zero_point_change_to_the_top_eV": -0.05, "rev-vdW-DF2_prefactor_over_the_top_at_300_°C_per_s": "2.8e+12", "log10_rate_constant_per_s": {"rev-vdW-DF2": [-2.0, 0.6, 2.4], "r²SCAN+rVV10": [-3.2, -0.4, 1.5], "optB88-vdW": [-2.8, -0.1, 1.8], "RPBE": [-4.0, -1.1, 0.9], "range": [2.0, 1.7, 1.5], "range_without_RPBE": [1.2, 1.0, 0.9]}}, "backward": {"rev-vdW-DF2_zero_point_change_to_the_top_eV": -0.02, "rev-vdW-DF2_prefactor_over_the_top_at_300_°C_per_s": "4.7e+12", "log10_rate_constant_per_s": {"rev-vdW-DF2": [0.4, 2.6, 4.1], "r²SCAN+rVV10": [-0.3, 2.0, 3.6], "optB88-vdW": [0.3, 2.5, 4.0], "RPBE": [-0.3, 2.0, 3.6], "range": [0.7, 0.6, 0.5], "range_without_RPBE": [0.7, 0.6, 0.5]}}}, "in_rev-vdW-DF2": {"apart": {"PF2O*": "O to 1 Rh; P to 2 Rh", "PF2*": "P to 3 Rh", "O*": "O to 3 Rh"}, "along_the_path": {"before": {"eV_against_the_top_on_the_structures_mesh": -1.22, "parting_O1–P2_Å": 1.57, "bonded": "O to 2 Rh; P to 3 Rh"}, "top": {"eV_against_the_top_on_the_structures_mesh": 0.0, "parting_O1–P2_Å": 2.11, "bonded": "O to 3 Rh; P to 3 Rh"}, "after": {"eV_against_the_top_on_the_structures_mesh": -0.71, "parting_O1–P2_Å": 2.94, "bonded": "O to 3 Rh; P to 3 Rh"}}, "at_the_top": {"bonds_to_the_slab_Å": {"O1–Rh(s)": [2.07, 2.11, 2.11], "P2–Rh(s)": [2.18, 2.32, 2.91]}, "own_bonds_Å": {"O1–P2": 2.11, "P2–F3": 1.59, "P2–F4": 1.59}, "bader_charge_e": -0.5, "bader_charges_e": {"O1": -0.83, "P2": 1.89, "F3": -0.78, "F4": -0.79}, "work_function_eV": {"clean": 5.43, "with_it": 5.62}, "d_band_centre_of_the_bonded_atoms_when_clean_eV": -1.77, "largest_move_of_a_slab_atom_Å": 0.14, "wavenumbers_cm-1": "306i 73 105 135 212 224 263 324 428 450 766 810", "structure_Å": "O1 0.00 0.00 1.43; P2 1.44 -1.47 1.88; F3 1.87 -0.45 3.02; F4 0.99 -2.58 2.93; Rh(s) -0.07 -1.66 0.13; Rh(s) -1.42 0.75 0.05; Rh(s) 1.32 0.78 0.03; Rh(s) 2.72 -1.62 0.12"}}, "run_times": ["a search for a fragment's poses with the learned potential PET-MAD (68 atoms): 566 s on 16 vCPUs (AMD EPYC).", "a search for a step's saddles with the learned potential PET-MAD (68 atoms): 534 s on 16 vCPUs (AMD EPYC).", "rev-vdW-DF2 search for a saddle and its ends in our DFT code, with the learned potential PET-MAD choosing the steps (68 atoms): 841 s on 16 vCPUs (AMD EPYC).", "rev-vdW-DF2 relaxation of a slab in our DFT code (64 atoms): 27 s on 16 vCPUs (AMD EPYC).", "rev-vdW-DF2 single point on a slab in our DFT code, with a search for lower electronic states, 3 runs (64 to 68 atoms): 21 to 280 s each on 16 vCPUs (AMD EPYC).", "r²SCAN+rVV10 single point on a slab in our DFT code, with a search for lower electronic states, 2 runs (64 to 68 atoms): 103 to 192 s each on 16 vCPUs (AMD EPYC).", "optB88-vdW single point on a slab in our DFT code, with a search for lower electronic states, 2 runs (64 to 68 atoms): 43 to 46 s each on 16 vCPUs (AMD EPYC).", "RPBE single point on a slab in our DFT code, with a search for lower electronic states, 2 runs (64 to 68 atoms): 26 to 60 s each on 16 vCPUs (AMD EPYC).", "searches for saddles and their ends with a learned potential, and not DFT (68 atoms): 13 s on one shared H100.", "rev-vdW-DF2 force constants of an adsorbate by finite differences in our DFT code (68 atoms): 430 s on 16 vCPUs (AMD EPYC)."]}